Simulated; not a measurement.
{"formula": "Zr3VCo8", "space_group": "R3m", "property": "orbital make-up of the electronic states", "method": {"name": "r²SCAN, with Löwdin's projections of the states", "program": "our DFT code", "known_error": "In our tests on 61 crystals, our DFT code and VASP agreed within 0.05 eV on a centre and 1 point on a share nine times in ten, but another choice of orbitals often changes a share by 10 to 60% of itself, and typically moves a centre by 0.1 eV, or by 0.3 for an early metal's d and 0.7 for a metal's p."}, "notes": ["Our DFT code projects the states on free atoms' orbitals, made orthogonal by Löwdin's method, and our own script averages over energy, so counts and shares are approximate.", "A shell's centre is the mean energy of the middle 80% of its filled states, over all its element's atoms, and its marks are the means around their 10% and 90% points. Its count includes its share of the bonds, so a formally empty shell has one too.", "Energies are from the Fermi level, and states are counted down to −12 eV, or −17 for Zr 4d and V 3d. A shell may have gaps between its marks, so its centre is a mean and needn't be a level. Weight in a distant band can pull a mark far out, and the centre too.", "Densities of states are of both spins, and are converged to about 5%, except beside narrow peaks and in dips. Those at the Fermi level are averaged over about 0.1 eV, so beside a steep edge they take in its tail.", "The rest of the states lies in shells that aren't named, such as most elements' outer s, or in no orbital, as between the atoms. Most metals' empty p shells aren't projected on, so their neighbours' counts and shares take in part of that weight.", "The remaining notes are on the crystal's structure and ground state.", "r²SCAN puts the magnetic metals Cr, Fe and Co too low in energy beside many of their compounds, so one that has been made can seem unstable, most of all where that element is among its competing phases.", "r²SCAN can give a metal moments that are too large, or that the real one lacks, and can choose the wrong order."], "values": {"filled_shells": {"Zr 4d": {"electrons_per_atom": 3.2, "centre_eV": -2.59, "lower_mark_eV": -4.8, "upper_mark_eV": -0.6}, "V 3d": {"electrons_per_atom": 3.8, "centre_eV": -1.41, "lower_mark_eV": -3.8, "upper_mark_eV": -0.4}, "Co 3d": {"electrons_per_atom": 7.8, "centre_eV": -2.43, "lower_mark_eV": -4.1, "upper_mark_eV": -0.7}}, "states_at_the_fermi_level_per_eV_per_atom": 0.95, "mean_states_per_eV_per_atom_in_ranges_from_the_fermi_level": {"−1.5 to 0 eV": 1.1, "−0.3 to 0 eV": 1.03, "0 to 0.3 eV": 0.71, "0 to 1.5 eV": 1.05}, "shares_at_the_fermi_level_percent": {"Co 3d": 60, "Zr 4d": 17, "V 3d": 9, "the rest": 14}, "states_at_the_fermi_level_per_eV_per_atom_of_its_element": {"Zr 4d": 0.66, "V 3d": 1.0, "Co 3d": 0.86}}, "structure": {"cell": {"a": 4.848, "c": 23.82}, "sites": [["Zr", "3a", 0, 0, 0], ["Zr", "3a", 0, 0, 0.1283], ["Zr", "3a", 0, 0, 0.5111], ["V", "3a", 0, 0, 0.6312], ["Co", "3a", 0, 0, 0.3169], ["Co", "3a", 0, 0, 0.8175], ["Co", "9b", 0.1674, 0.8326, 0.4003], ["Co", "9b", 0.1673, 0.8327, 0.9008]], "relaxed_in": "r²SCAN", "starting_structure": "a calculated one from the Alexandria database"}, "ground_state": {"method": "r²SCAN", "program": "our DFT code", "energy_above_hull_meV_per_atom": 59, "magnetic_order": "ferromagnetic"}, "notes_on_the_results": {"notes": ["Within 1.5 eV of the Fermi level the density of states, per eV and atom and averaged over about 0.1 eV, is highest (1.67) at +0.85 eV. It stays above half of that from +0.43 to +1.33 eV. Within 1.5 eV of the Fermi level it is lowest (0.61) at +0.25 eV."]}, "run_times": {"this_property": ["Our DFT code, r²SCAN single point with density of states (12 atoms, 9×9×9 k-mesh, 16×16×16 k-mesh for the density of states, spin-polarised): 2.0 min on 16 vCPUs (AMD EPYC)."]}}